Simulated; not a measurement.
{"formula": "ScPO4", "space_group": "P6_3mc", "property": "orbital make-up of the electronic states", "method": {"name": "r²SCAN, with Löwdin's projections of the states", "program": "our DFT code", "known_error": "In our tests on 61 crystals, our DFT code and VASP agreed within 0.05 eV on a centre and 1 point on a share nine times in ten, but another choice of orbitals often changes a share by 10 to 60% of itself, and typically moves a centre by 0.1 eV, or by 0.3 for an early metal's d and 0.7 for a metal's p."}, "notes": ["Our DFT code projects the states on free atoms' orbitals, made orthogonal by Löwdin's method, and our own script averages over energy, so counts and shares are approximate.", "A shell's centre is the mean energy of the middle 80% of its filled states, over all its element's atoms, and its marks are the means around their 10% and 90% points. Its count includes its share of the bonds, so a formally empty shell has one too.", "What a shell has below the lowest energy that is counted, as in the 2s bands of N, O and F, is left out, so its count can be short.", "Energies are from the valence-band top, and states are counted down to −12 eV. A shell may have gaps between its marks, so its centre is a mean and needn't be a level. Weight in a distant band can pull a mark far out, and the centre too.", "The shares of the highest filled and the lowest empty state are means over any states that are degenerate with them. Those within 0.3 eV can differ, since a flatter band nearby can outweigh that state.", "The rest of the states lies in shells that aren't named, such as most elements' outer s, or in no orbital, as between the atoms. At the lowest empty state it is so large that the named shells are a poor description. Most metals' empty p shells aren't projected on, so their neighbours' counts and shares take in part of that weight.", "The d shell of Sc is wide enough to take in part of the neighbours' states, so its weight in the filled states can be too high.", "The remaining notes are on the crystal's structure and ground state.", "The gap in r²SCAN is typically 20 to 30% too narrow, by our tests."], "structure": {"cell": {"a": 5.696, "c": 9.265}, "sites": [["Sc", "2b", "1/3", "2/3", 0], ["P", "2b", "1/3", "2/3", 0.3759], ["O", "2b", "1/3", "2/3", 0.2108], ["O", "6c", 0.4796, 0.5204, 0.431]], "relaxed_in": "r²SCAN", "starting_structure": "a calculated one from the Open Quantum Materials Database"}, "values": {"filled_shells": {"Sc 3d": {"electrons_per_atom": 1.2, "centre_eV": -2.9, "lower_mark_eV": -6.0, "upper_mark_eV": -0.5}, "P 3p": {"electrons_per_atom": 1.0, "centre_eV": -4.71, "lower_mark_eV": -5.2, "upper_mark_eV": -2.1}, "O 2p": {"electrons_per_atom": 5.0, "centre_eV": -2.38, "lower_mark_eV": -5.6, "upper_mark_eV": -0.3}}, "shares_within_0.3_eV_of_the_valence_band_top_percent": {"O 2p": 98, "Sc 3d": 2, "the rest": 1}, "shares_within_0.3_eV_of_the_conduction_band_bottom_percent": {"Sc 3d": 83, "O 2p": 6, "P 3p": 4, "the rest": 7}, "shares_of_the_highest_filled_state_percent": {"O 2p": 99, "the rest": 1}, "shares_of_the_lowest_empty_state_percent": {"the rest": 100}}, "ground_state": {"method": "r²SCAN", "program": "our DFT code", "energy_above_hull_meV_per_atom": 153, "magnetic_order": "none"}, "notes_on_the_results": {"notes": ["The remaining notes are on the crystal's structure and ground state.", "The crystal lies 153 meV per atom above another structure of this formula, a measured one (COD 9001949) in space group I4_1/amd."]}, "run_times": {"this_property": ["Our DFT code, r²SCAN single point with density of states (12 atoms, 75 k-points, 726-point k-mesh for the density of states): 11 s on 16 vCPUs (AMD EPYC)."]}}